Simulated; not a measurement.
{"step": "HCHO* → CH2* + O*", "face": "Pt(111)", "about": "Part of a network of reactions for the thermal atomic layer deposition of Pt on itself. The slab was cut from the crystal at rev-vdW-DF2's lattice (a = 3.954 Å), and is 6.8 Å thick, with its lowest 50% of atoms held. In rev-vdW-DF2's tests of this slab with Cl, CO and an adatom, a finer k-mesh than the energies' moved an energy of adsorption by up to 0.02 eV (1.5%), a wider cell (where the site was the same) by 0.03 eV (1.7%), and more held layers by 0.04 eV (2.7%), where the percentages are of those energies' mean size.", "method": "Plane-wave PAW DFT in our DFT code. rev-vdW-DF2 made the structures and vibrations, from starts that learned potentials proposed, and r²SCAN+rVV10, optB88-vdW and RPBE are single points on those structures. optB88-vdW is close kin to rev-vdW-DF2, so their agreement shows little, and RPBE has no dispersion, so it binds large fragments too weakly. A star marks what is adsorbed. Each fragment is alone in its cell on a clean face, where a film that grows is crowded and rough. Energies are electronic, with no zero-point energy unless they say so. The slab is Pt76, with its lowest 38 atoms held, in a cell of 1.29 nm² by 22.5 Å, with a dipole correction. Its k-mesh is 2×2 shifted for structures and 3×3 shifted for energies, which are extrapolated from a Gaussian smearing of 0.2 eV. Each energy had a search for lower electronic states. rev-vdW-DF2's also tested for a magnet, and the other methods have spin only where it found one. Wavenumbers are with the slab held still, so by the reduced mass the stretch of a bond to one of its atoms is too low, by up to about half where that atom is much the lighter. Reactants and products are each at their lowest found, and apart, from runs that aren't among those timed here. Free molecules and solids were relaxed in rev-vdW-DF2 too, in cells and meshes of their own, and each method has one cutoff for them and the slab. Atoms count as bonded within 1.22 times the sum of their covalent radii plus 0.1 Å, and hollows of different stacking aren't told apart.", "search": "The learned potential PET-MAD began 18 scans and 40 guesses with the bonds half made, and refined the lowest, which it also tried at 24 other places. Another learned potential climbed from 32 copies of the lowest tops. DFT tried 2 of the lowest paths, and a lower one may exist. Moves between sites and conformers are taken to be faster than the step. One calculator jumped between all these structures, which is the likely cause of any warning on its trajectory's energy.", "known_errors": ["Against 15 barriers of small molecules on Ru, Rh, Ir and NiAl, derived from measurements (three are those of functionals that match molecular beams, one of them RPBE), the mean absolute error was 0.41 eV (46% of the mean size) in rev-vdW-DF2, 0.50 (55%) in r²SCAN+rVV10, 0.35 (39%) in optB88-vdW and 0.16 (18%) in RPBE. On average rev-vdW-DF2 put the 7 from the gas 0.56 eV (77%) too low, the 5 splittings on the surface 0.29 eV (31%) too low and the 3 recombinations 0.28 eV (22%) too high. In rev-vdW-DF2, 29 differences between them of over 0.2 eV (0.87 on average) were 58% off, and 86% had the right sign. So rev-vdW-DF2 missed our pass mark (0.2 eV and 25%, with differences under 50% off and 85% right in sign). RPBE met it. Trends between faces are barely tested. No measured case had a halogen, a precursor or a large ligand, or was on Mo or a silicide.", "A random 162 steps were searched again on PET-MAD alone, about three times as hard and from another seed. In rev-vdW-DF2 its top was over 0.1 eV lower (about 14% of a typical barrier) in 24, and that much higher in 11. Only 10 of the lower ones were converged saddles that lead to the products, and those were at most 0.5 eV lower.", "As a test of the program alone, VASP made r²SCAN+rVV10 single points on the same structures for 1099 steps of smaller fragments without spin. Its barriers differed from our DFT code's by a mean 0.004 eV (0.6% of their mean size), and by at most 0.03."], "outcome": "The top is a saddle that was converged on DFT's forces, with a negative curvature along its mode. DFT relaxations from its two sides gave the structures before and after it. Those could stop at 0.05 eV/Å, so either may be a shelf and no true minimum.", "top_above_the_reactants_eV": {"rev-vdW-DF2": 1.49, "r²SCAN+rVV10": 1.54, "optB88-vdW": 1.49, "RPBE": 1.53, "range": "0.05 eV, 3% of their mean size (0.05 eV without RPBE)"}, "top_above_the_free_molecule_eV": {"rev-vdW-DF2": 0.78, "r²SCAN+rVV10": 0.5, "optB88-vdW": 0.82, "RPBE": 1.65, "range": "1.15 eV, 123% of their mean size (0.32 eV without RPBE)", "signs": "agree"}, "reaction_energy_eV": {"rev-vdW-DF2": 0.19, "r²SCAN+rVV10": 0.08, "optB88-vdW": 0.22, "RPBE": 0.25, "range": "0.17 eV, 92% of their mean size (0.14 eV without RPBE)", "signs": "agree"}, "rates": {"about": "By transition-state theory, at kT/h over the highest in free energy of the top and the two sides, with no tunnelling, diffusion or count of equivalent paths. Where two fragments meet, a constant is per site, and is to be multiplied by both coverages. The adsorbate's atoms vibrate harmonically on a rigid slab, with imaginary modes and those under 50 cm⁻¹ raised to that, which understates the entropy of what is loosely bound.", "°C": [200, 300, 400], "forward": {"rev-vdW-DF2_zero_point_change_to_the_top_eV": -0.09, "rev-vdW-DF2_prefactor_over_the_top_at_300_°C_per_s": "1.1e+13", "log10_rate_constant_per_s": {"rev-vdW-DF2": [-2.0, 0.7, 2.6], "r²SCAN+rVV10": [-2.5, 0.3, 2.2], "optB88-vdW": [-2.0, 0.7, 2.6], "RPBE": [-2.4, 0.4, 2.3], "range": [0.5, 0.4, 0.4], "range_without_RPBE": [0.5, 0.4, 0.4]}}, "backward": {"rev-vdW-DF2_zero_point_change_to_the_top_eV": -0.03, "rev-vdW-DF2_prefactor_over_the_top_at_300_°C_per_s": "1.4e+13", "log10_rate_constant_per_s": {"rev-vdW-DF2": [-0.5, 2.0, 3.7], "r²SCAN+rVV10": [-2.1, 0.6, 2.5], "optB88-vdW": [-0.1, 2.2, 3.9], "RPBE": [-0.2, 2.2, 3.8], "range": [2.0, 1.6, 1.4], "range_without_RPBE": [2.0, 1.6, 1.4]}}, "from_the_gas": {"about": "Of an ideal gas that is trapped at every collision, and then either leaves or takes this step, on 15 sites a nm².", "collisions_per_site_and_s_at_10_Pa": [15000.0, 13000.0, 12000.0], "log10_chance_per_collision": {"rev-vdW-DF2": [-12.7, -11.1, -10.0], "r²SCAN+rVV10": [-9.7, -8.7, -7.9], "optB88-vdW": [-13.1, -11.5, -10.3], "RPBE": [-22.0, -18.8, -16.5], "range": [12.3, 10.1, 8.6], "range_without_RPBE": [3.4, 2.8, 2.4]}}}, "in_rev-vdW-DF2": {"apart": {"HCHO*": "C to 1 Pt; O to 2 Pt", "CH2*": "C to 2 Pt", "O*": "O to 3 Pt"}, "along_the_path": {"before": {"eV_against_the_top_on_the_structures_mesh": -1.47, "parting_C1–O4_Å": 1.35, "bonded": "C to 1 Pt; O to 1 Pt"}, "top": {"eV_against_the_top_on_the_structures_mesh": 0.0, "parting_C1–O4_Å": 2.24, "bonded": "C to 1 Pt; O to 2 Pt"}, "after": {"eV_against_the_top_on_the_structures_mesh": -1.26, "parting_C1–O4_Å": 4.57, "bonded": "C to 2 Pt; O to 3 Pt"}}, "at_the_top": {"bonds_to_the_slab_Å": {"C1–Pt(s)": [1.9], "O4–Pt(s)": [2.05, 2.05]}, "own_bonds_Å": {"C1–H2": 1.09, "C1–H3": 1.09}, "bader_charge_e": -0.53, "bader_charges_e": {"C1": -0.03, "H2": 0.1, "H3": 0.1, "O4": -0.7}, "work_function_eV": {"clean": 5.95, "with_it": 5.59}, "d_band_centre_of_the_bonded_atoms_when_clean_eV": -2.18, "largest_move_of_a_slab_atom_Å": 0.21, "wavenumbers_cm-1": "356i 160 181 335 440 482 647 758 905 1332 3001 3116", "structure_Å": "C1 0.00 0.00 1.96; H2 -0.83 -0.44 2.52; H3 0.66 0.68 2.51; O4 -1.28 1.72 1.34; Pt(s) 0.43 -0.59 0.21; Pt(s) -2.20 0.46 0.01; Pt(s) 0.19 2.23 0.00"}}, "notes": ["In RPBE the reactant lies above the free molecule at this structure, so that method's rates here mean little.", "No barrier was sought between the gas and its adsorbed state."], "run_times": ["a search for a fragment's poses with the learned potential PET-MAD (80 atoms): 131 s on 16 vCPUs (AMD EPYC).", "a search for a step's saddles with the learned potential PET-MAD (80 atoms): 1,955 s on 16 vCPUs (AMD EPYC).", "rev-vdW-DF2 search for a saddle and its ends in our DFT code, with the learned potential PET-MAD choosing the steps (80 atoms): 3,216 s on 16 vCPUs (Intel Xeon).", "rev-vdW-DF2 relaxation of a slab in our DFT code (76 atoms): 85 s on 16 vCPUs (Intel Xeon).", "rev-vdW-DF2 single point on a slab in our DFT code, with a search for lower electronic states, 3 runs (76 to 80 atoms): 46 to 841 s each on 16 vCPUs (AMD EPYC, Intel Xeon).", "r²SCAN+rVV10 single point on a slab in our DFT code, with a search for lower electronic states, 2 runs (76 to 80 atoms): 208 to 371 s each on 16 vCPUs (AMD EPYC, Intel Xeon).", "optB88-vdW single point on a slab in our DFT code, with a search for lower electronic states, 2 runs (76 to 80 atoms): 71 to 128 s each on 16 vCPUs (AMD EPYC, Intel Xeon).", "RPBE single point on a slab in our DFT code, with a search for lower electronic states, 2 runs (76 to 80 atoms): 64 to 78 s each on 16 vCPUs (AMD EPYC).", "searches for saddles and their ends with a learned potential, and not DFT (80 atoms): 19 s on one shared H100.", "rev-vdW-DF2 force constants of an adsorbate by finite differences in our DFT code (80 atoms): 694 s on 16 vCPUs (Intel Xeon)."]}